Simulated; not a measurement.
{"material": "amorphous Ga₂Ge₂O₇ on monolayer WSe₂", "family": "amorphous insulators on monolayer channels", "design": {"channel": "WSe2", "host": "Ga", "guest": "Ge", "share": 0.5, "nitrogen": 0}, "what": "one periodic stack of amorphous Ga₂Ge₂O₇ and monolayer WSe₂, with two interfaces", "formula": "Ga26W12Ge26H8O95Se24", "method": "A stack is periodic, with one perfect trigonal prismatic sheet of 12 formula units between the two faces of a film of the insulator. The film was melted and quenched alone by the learned potential PET-MAD, with every mass set to 25 u, and four hydrogens on each face, which extra anions balance (two H₂O in an oxide). Restraints kept it within 21 Å, the anions apart, and each hydrogen on an anion near its face. That potential, with D3's dispersion, laid the sheet on the film and set the stack's height. Then r²SCAN+rVV10 relaxed its atoms for up to about eight steps at Γ, and r²SCAN at one other k-point lined up the sheet and the film's middle by the potentials at their atoms. The insulator's edges are medians over 6 cells of the glass alone, which PET-MAD quenched and r²SCAN relaxed. They are from PBE0 with 1/ε∞ of exact exchange, in one snapshot of PET-MAD's zero-point and 300 K vibrations. The sheet is cut from the 2H crystal, as r²SCAN+rVV10 relaxes that. Its edges are the free sheet's in HSE06, each moved as spin–orbit coupling moves r²SCAN's. The code is our DFT code, but for the crystal, the spin–orbit shifts and the glass's ε∞, which are VASP's.", "check_against_measurements": {"summary": "This method failed its check, against 20 barriers for holes by photoemission on MoS₂ and WS₂ of one or more layers. A change of insulator was 1.31 eV off (root mean square), where 0.5 was allowed and predicting no change gives 1.28. The values were 1.0 eV off, and the worst, one each of TiO₂ and ZnO, 2.5 eV. Three changes of channel on silica were 0.95 eV off, against 0.57. Six conduction edges by internal photoemission were from 0.4 eV too low to 1.4 eV too high. These figures are from before hydrogen was tethered to the anions in the melt. The channel's gap, which the barrier for electrons subtracts, is unchecked, as are the density, the permittivity and the bonds.", "properties": {}}, "caveats": ["The barriers rest on the dipoles of the film's faces, which the potential and the assumed amount of hydrogen set, and the standard errors leave that out. The potential feels no long-range field, and nothing keeps a film unpolarised. So a stack's barriers are for the film's middle, between faces whose own can differ by 2 eV. An insulator that is grown on a sheet may meet it quite differently, and its screening of the sheet's gap isn't included.", "A stack has a gap if r²SCAN gives it over 0.3 eV at its one k-point. The others are averaged in, and the mean is unsound if they are the majority.", "By our own rule, a cell is partly crystallised if its cations' strongest Bragg peak is over half a perfect crystal's. Glassy ones have 0.15 to 0.4 of it, and some lie between.", "The hybrid's gaps of these glasses can miss those of real films by about 2 eV either way. Silica's is 9.9 eV against a measured 8.9 (Afanas'ev and Stesmans, 2000).", "The quick quench leaves defects in some films, such as molecules of water, or silicon with under four anions."], "this_stack": {"electron_barrier_ev": -0.905, "hole_barrier_ev": 4.844, "r2scan_gap_at_one_k_point_ev": 0.779}, "mean_of_all_stacks": {"electron_barrier_ev": -0.627, "hole_barrier_ev": 4.566, "percent_with_a_gap": 93.75}, "partly_crystallised": false, "strongest_bragg_peak_of_the_cations": 0.181, "closest_pair_across_without_hydrogen": {"atoms": "Se–O", "angstrom": 2.97}, "hydrogens_on_no_anion": 0, "oxygens_with_two_or_more_hydrogens": 0, "quench_ps": 15.3, "structure_from_learned_potential": {"lattice_angstrom": [[11.424, 0.0, 0.0], [-5.712, 9.894, 0.0], [0.0, 0.0, 27.031]], "sites_fractional": [["W", 0.147, 0.6661, 0.0673], ["Se", 0.8145, 0.3337, 0.0073], ["Se", 0.8166, 0.3356, 0.1308], ["W", 0.3148, 0.001, 0.0682], ["Se", 0.9801, 0.6674, 0.0067], ["Se", 0.9824, 0.6677, 0.1298], ["W", 0.1487, 0.168, 0.0684], ["Se", 0.8145, 0.8347, 0.0073], ["Se", 0.8149, 0.8343, 0.1303], ["W", 0.3152, 0.5013, 0.0683], ["Se", 0.9811, 0.1671, 0.007], ["Se", 0.9816, 0.1673, 0.1296], ["W", 0.4816, 0.8347, 0.0683], ["Se", 0.1485, 0.4998, 0.0062], ["Se", 0.1486, 0.5016, 0.1296], ["W", 0.4823, 0.3347, 0.0689], ["Se", 0.1479, 0.0008, 0.0069], ["Se", 0.1483, 0.0009, 0.1298], ["W", 0.6485, 0.6678, 0.0687], ["Se", 0.316, 0.3347, 0.0072], ["Se", 0.3151, 0.3349, 0.1301], ["W", 0.8143, 0.0011, 0.0688], ["Se", 0.4828, 0.6684, 0.0069], ["Se", 0.4815, 0.6681, 0.1298], ["W", 0.6484, 0.1691, 0.0699], ["Se", 0.3154, 0.8346, 0.0063], ["Se", 0.312, 0.8317, 0.128], ["W", 0.815, 0.5007, 0.0686], ["Se", 0.483, 0.1684, 0.0074], ["Se", 0.4798, 0.1669, 0.1306], ["W", 0.9812, 0.8341, 0.0685], ["Se", 0.6487, 0.5013, 0.0071], ["Se", 0.6493, 0.5015, 0.1301], ["W", 0.9819, 0.3345, 0.0685], ["Se", 0.6487, 0.0046, 0.0086], ["Se", 0.6473, 0.0003, 0.1308], ["O", 0.1422, 0.5181, 0.5869], ["Ge", 0.5359, 0.094, 0.5724], ["O", 0.7875, 0.5909, 0.7245], ["O", 0.386, 0.7259, 0.4954], ["Ge", 0.2568, 0.2409, 0.4337], ["Ga", 0.8342, 0.7652, 0.7275], ["O", 0.16, 0.0311, 0.5196], ["O", 0.9429, 0.7498, 0.5702], ["O", 0.4963, 0.0156, 0.5142], ["Ge", 0.284, 0.8944, 0.2746], ["Ga", 0.8072, 0.7256, 0.4459], ["O", 0.6343, 0.917, 0.4516], ["Ga", 0.895, 0.3085, 0.5783], ["O", 0.206, 0.9775, 0.8478], ["O", 0.6365, 0.9334, 0.8139], ["Ge", 0.6105, 0.8054, 0.402], ["O", 0.1268, 0.7131, 0.8956], ["Ga", 0.5111, 0.4891, 0.389], ["O", 0.5447, 0.5656, 0.3264], ["O", 0.6617, 0.3236, 0.6878], ["Ga", 0.5749, 0.0074, 0.7658], ["Ge", 0.2787, 0.6669, 0.4411], ["O", 0.3375, 0.4029, 0.4076], ["O", 0.0296, 0.0839, 0.8255], ["Ga", 0.752, 0.2083, 0.4107], ["O", 0.7058, 0.8143, 0.7341], ["O", 0.3382, 0.1729, 0.3832], ["O", 0.0327, 0.6399, 0.6539], ["Ge", 0.3604, 0.1865, 0.7326], ["O", 0.9376, 0.6009, 0.8222], ["Ge", 0.0997, 0.7934, 0.4051], ["Ga", 0.5977, 0.7468, 0.7931], ["O", 0.55, 0.5077, 0.673], ["Ge", 0.138, 0.269, 0.2905], ["O", 0.0103, 0.815, 0.455], ["O", 0.3898, 0.1392, 0.6754], ["O", 0.2351, 0.7822, 0.7963], ["Ge", 0.7567, 0.6261, 0.565], ["O", 0.0538, 0.1021, 0.6769], ["Ge", 0.0985, 0.5724, 0.5323], ["Ga", 0.7049, 0.6294, 0.2827], ["O", 0.9286, 0.8339, 0.6658], ["O", 0.4776, 0.8348, 0.737], ["O", 0.1772, 0.2618, 0.487], ["O", 0.1173, 0.7851, 0.2611], ["O", 0.2198, 0.226, 0.5765], ["O", 0.9557, 0.2624, 0.8526], ["O", 0.8598, 0.788, 0.2829], ["Ge", 0.0753, 0.2545, 0.8149], ["O", 0.0993, 0.1049, 0.4083], ["Ga", 0.5112, 0.2212, 0.4189], ["Ga", 0.2941, 0.7438, 0.7258], ["Ga", 0.4604, 0.4546, 0.7351], ["Ge", 0.703, 0.4863, 0.6746], ["O", 0.2422, 0.8042, 0.4324], ["Ge", 0.1036, 0.9959, 0.8037], ["O", 0.9464, 0.9911, 0.5785], ["O", 0.6362, 0.8935, 0.3475], ["O", 0.3305, 0.0609, 0.2894], ["Ge", 0.1292, 0.2655, 0.7], ["O", 0.1506, 0.5257, 0.8293], ["Ga", 0.6181, 0.8734, 0.6868], ["Ge", 0.5136, 0.6071, 0.6245], ["O", 0.3953, 0.9088, 0.2267], ["O", 0.6368, 0.9043, 0.5524], ["Ge", 0.0728, 0.1399, 0.5336], ["O", 0.0797, 0.3085, 0.3426], ["O", 0.8601, 0.3736, 0.3762], ["Ga", 0.5341, 0.8642, 0.8723], ["Ge", 0.3195, 0.9751, 0.6519], ["O", 0.2044, 0.0547, 0.752], ["Ge", 0.9326, 0.0504, 0.4269], ["O", 0.6, 0.3908, 0.3872], ["O", 0.8161, 0.5651, 0.4388], ["Ga", 0.7884, 0.9031, 0.5375], ["O", 0.4521, 0.9727, 0.6196], ["O", 0.6805, 0.2702, 0.4605], ["O", 0.7762, 0.749, 0.5113], ["Ga", 0.2098, 0.3865, 0.5881], ["O", 0.3928, 0.2296, 0.4695], ["O", 0.1088, 0.5564, 0.3003], ["O", 0.1598, 0.3831, 0.6547], ["Ge", 0.4377, 0.5345, 0.2732], ["O", 0.2552, 0.8646, 0.7], ["O", 0.7672, 0.9683, 0.6467], ["Ga", 0.3182, 0.5375, 0.8199], ["O", 0.7795, 0.5412, 0.6179], ["Ga", 0.034, 0.4353, 0.3539], ["Ge", 0.529, 0.8823, 0.5033], ["O", 0.0196, 0.2574, 0.5615], ["Ge", 0.9214, 0.982, 0.6428], ["O", 0.3071, 0.3673, 0.271], ["Ga", 0.7343, 0.2241, 0.6672], ["O", 0.6236, 0.6581, 0.4192], ["O", 0.4044, 0.9135, 0.8798], ["O", 0.9237, 0.7897, 0.8882], ["O", 0.7075, 0.6718, 0.8159], ["Ge", 0.8668, 0.7074, 0.8314], ["O", 0.1218, 0.1117, 0.3026], ["O", 0.041, 0.2635, 0.2388], ["O", 0.6749, 0.6995, 0.5974], ["O", 0.4211, 0.709, 0.3966], ["O", 0.4613, 0.6891, 0.8478], ["O", 0.4529, 0.0584, 0.7866], ["O", 0.4439, 0.5823, 0.7666], ["O", 0.8249, 0.8794, 0.4101], ["Ga", 0.9712, 0.7268, 0.3028], ["O", 0.3569, 0.8527, 0.3263], ["O", 0.1824, 0.5702, 0.7164], ["O", 0.9218, 0.0384, 0.4939], ["O", 0.9634, 0.8365, 0.7826], ["O", 0.3944, 0.4988, 0.5839], ["O", 0.6687, 0.0739, 0.7078], ["O", 0.5736, 0.1106, 0.3871], ["O", 0.485, 0.7211, 0.6551], ["O", 0.6553, 0.8872, 0.919], ["O", 0.912, 0.3465, 0.6464], ["O", 0.1835, 0.5751, 0.3854], ["O", 0.6338, 0.0909, 0.2813], ["Ga", 0.5504, 0.9894, 0.3344], ["O", 0.4904, 0.3246, 0.7626], ["Ge", 0.1075, 0.649, 0.8346], ["O", 0.7073, 0.1865, 0.5944], ["O", 0.4673, 0.1983, 0.5731], ["O", 0.8772, 0.1602, 0.4123], ["Ga", 0.0818, 0.8478, 0.5199], ["O", 0.0399, 0.2676, 0.7515], ["Ga", 0.3326, 0.1863, 0.5358], ["Ga", 0.7936, 0.4937, 0.3729], ["Ge", 0.2288, 0.0748, 0.3358], ["O", 0.1727, 0.9257, 0.6152], ["Ga", 0.0848, 0.5094, 0.659], ["Ga", 0.3047, 0.6682, 0.3343], ["O", 0.6739, 0.4847, 0.5279], ["O", 0.1448, 0.5332, 0.4765], ["O", 0.3772, 0.6459, 0.2774], ["Ga", 0.771, 0.4373, 0.4893], ["O", 0.5735, 0.5767, 0.2335], ["O", 0.1521, 0.7423, 0.5371], ["O", 0.9881, 0.6605, 0.3665], ["O", 0.914, 0.4457, 0.5323], ["Ge", 0.3329, 0.9439, 0.828], ["O", 0.2948, 0.3025, 0.714], ["O", 0.128, 0.9064, 0.3559], ["O", 0.2482, 0.3554, 0.826], ["Ge", 0.0256, 0.7702, 0.629], ["O", 0.7952, 0.542, 0.3073], ["H", 0.5703, 0.0702, 0.2546], ["H", 0.4169, 0.8375, 0.2308], ["H", 0.1035, 0.5219, 0.2674], ["H", 0.946, 0.2087, 0.2466], ["H", 0.7437, 0.949, 0.906], ["H", 0.9837, 0.3572, 0.8551], ["H", 0.2218, 0.7713, 0.9039], ["H", 0.9996, 0.78, 0.8994]]}, "structure_after_r2scan": {"lattice_angstrom": [[11.424, 0.0, 0.0], [-5.712, 9.894, 0.0], [0.0, 0.0, 27.031]], "sites_fractional": [["W", 0.0667, 0.5985, 0.0706], ["Se", 0.7335, 0.2645, 0.0089], ["Se", 0.7346, 0.2658, 0.1325], ["W", 0.2345, 0.9329, 0.0713], ["Se", 0.901, 0.5992, 0.0086], ["Se", 0.9004, 0.5987, 0.1327], ["W", 0.0679, 0.0991, 0.0708], ["Se", 0.7345, 0.7651, 0.0084], ["Se", 0.7347, 0.7657, 0.1326], ["W", 0.2342, 0.4321, 0.0708], ["Se", 0.9016, 0.0988, 0.0087], ["Se", 0.9006, 0.0983, 0.1322], ["W", 0.4006, 0.7647, 0.0716], ["Se", 0.0677, 0.4323, 0.0088], ["Se", 0.067, 0.4323, 0.1323], ["W", 0.4008, 0.2654, 0.0704], ["Se", 0.0681, 0.9323, 0.0092], ["Se", 0.0671, 0.9322, 0.1329], ["W", 0.5685, 0.5992, 0.0708], ["Se", 0.2341, 0.2658, 0.0088], ["Se", 0.2347, 0.2656, 0.1326], ["W", 0.735, 0.9316, 0.0701], ["Se", 0.4012, 0.5993, 0.0092], ["Se", 0.4013, 0.5978, 0.133], ["W", 0.5669, 0.099, 0.0711], ["Se", 0.2354, 0.7662, 0.01], ["Se", 0.2327, 0.7643, 0.1327], ["W", 0.7346, 0.4321, 0.0704], ["Se", 0.4007, 0.0984, 0.0089], ["Se", 0.4009, 0.1001, 0.1329], ["W", 0.9006, 0.7654, 0.0707], ["Se", 0.5678, 0.4325, 0.0087], ["Se", 0.568, 0.4318, 0.1321], ["W", 0.9008, 0.2651, 0.0705], ["Se", 0.5655, 0.9312, 0.0099], ["Se", 0.5702, 0.9324, 0.132], ["O", 0.1662, 0.5327, 0.5828], ["Ge", 0.5522, 0.1033, 0.5727], ["O", 0.817, 0.6143, 0.724], ["O", 0.3904, 0.7344, 0.4942], ["Ge", 0.2706, 0.2514, 0.4331], ["Ga", 0.8536, 0.7853, 0.7284], ["O", 0.1704, 0.0405, 0.5194], ["O", 0.9626, 0.7668, 0.57], ["O", 0.51, 0.0228, 0.515], ["Ge", 0.3155, 0.9132, 0.2745], ["Ga", 0.8231, 0.7347, 0.4464], ["O", 0.6499, 0.9228, 0.454], ["Ga", 0.9116, 0.3215, 0.5774], ["O", 0.2302, 0.0026, 0.847], ["O", 0.6553, 0.9559, 0.8098], ["Ge", 0.6362, 0.8178, 0.4035], ["O", 0.1429, 0.743, 0.896], ["Ga", 0.525, 0.4995, 0.389], ["O", 0.5623, 0.581, 0.3277], ["O", 0.6853, 0.3452, 0.6894], ["Ga", 0.5917, 0.0296, 0.763], ["Ge", 0.2887, 0.6796, 0.4374], ["O", 0.3522, 0.416, 0.4094], ["O", 0.0557, 0.1106, 0.8266], ["Ga", 0.7725, 0.2258, 0.415], ["O", 0.7244, 0.834, 0.7326], ["O", 0.3523, 0.1864, 0.3825], ["O", 0.0567, 0.6563, 0.6486], ["Ge", 0.387, 0.2062, 0.7341], ["O", 0.9635, 0.6276, 0.8219], ["Ge", 0.1108, 0.8024, 0.4009], ["Ga", 0.6231, 0.7717, 0.7936], ["O", 0.574, 0.5308, 0.6754], ["Ge", 0.1549, 0.2841, 0.2905], ["O", 0.0242, 0.8268, 0.4522], ["O", 0.4168, 0.1567, 0.6772], ["O", 0.2573, 0.8045, 0.7962], ["Ge", 0.7769, 0.6427, 0.5656], ["O", 0.0787, 0.1227, 0.6727], ["Ge", 0.1162, 0.5841, 0.5289], ["Ga", 0.7244, 0.6218, 0.2766], ["O", 0.9504, 0.8527, 0.6655], ["O", 0.4923, 0.8603, 0.7327], ["O", 0.1874, 0.2731, 0.4855], ["O", 0.165, 0.7679, 0.2682], ["O", 0.2363, 0.24, 0.5747], ["O", 0.9788, 0.2887, 0.8492], ["O", 0.896, 0.745, 0.2614], ["Ge", 0.1011, 0.28, 0.8137], ["O", 0.1124, 0.1129, 0.409], ["Ga", 0.5213, 0.2269, 0.4202], ["Ga", 0.3075, 0.763, 0.726], ["Ga", 0.478, 0.4761, 0.7369], ["Ge", 0.7252, 0.5075, 0.6757], ["O", 0.2534, 0.8164, 0.4307], ["Ge", 0.1265, 0.0206, 0.8037], ["O", 0.9609, 0.0055, 0.5773], ["O", 0.6465, 0.8958, 0.3476], ["O", 0.3401, 0.0736, 0.2874], ["Ge", 0.154, 0.2833, 0.6985], ["O", 0.1801, 0.5552, 0.8333], ["Ga", 0.6358, 0.8926, 0.6854], ["Ge", 0.5348, 0.6239, 0.6252], ["O", 0.4324, 0.9492, 0.2266], ["O", 0.6454, 0.9076, 0.5532], ["Ge", 0.0861, 0.1527, 0.5326], ["O", 0.1053, 0.3403, 0.341], ["O", 0.8822, 0.3916, 0.3839], ["Ga", 0.5687, 0.8997, 0.8723], ["Ge", 0.3391, 0.9932, 0.6525], ["O", 0.224, 0.0827, 0.7512], ["Ge", 0.9465, 0.0611, 0.4262], ["O", 0.612, 0.4002, 0.394], ["O", 0.8336, 0.5763, 0.4418], ["Ga", 0.8015, 0.9159, 0.5369], ["O", 0.4713, 0.9856, 0.6215], ["O", 0.6957, 0.2779, 0.4655], ["O", 0.7952, 0.7634, 0.5116], ["Ga", 0.2311, 0.4018, 0.5869], ["O", 0.4022, 0.2339, 0.4702], ["O", 0.0113, 0.5131, 0.2889], ["O", 0.1809, 0.4015, 0.6533], ["Ge", 0.4517, 0.5405, 0.2754], ["O", 0.2635, 0.88, 0.6996], ["O", 0.7871, 0.9867, 0.646], ["Ga", 0.3477, 0.5672, 0.8237], ["O", 0.7992, 0.5576, 0.6185], ["Ga", 0.0457, 0.4571, 0.3502], ["Ge", 0.5377, 0.886, 0.5038], ["O", 0.0346, 0.2696, 0.5612], ["Ge", 0.9408, 0.9989, 0.6418], ["O", 0.3287, 0.3698, 0.2759], ["Ga", 0.7551, 0.2454, 0.6666], ["O", 0.6402, 0.6666, 0.4211], ["O", 0.4341, 0.9426, 0.8773], ["O", 0.9464, 0.8243, 0.886], ["O", 0.735, 0.6958, 0.8119], ["Ge", 0.8928, 0.7334, 0.8313], ["O", 0.1285, 0.1238, 0.3059], ["O", 0.0683, 0.2808, 0.2365], ["O", 0.6964, 0.7168, 0.5983], ["O", 0.4406, 0.7183, 0.3995], ["O", 0.4943, 0.719, 0.8504], ["O", 0.4674, 0.0809, 0.7826], ["O", 0.4672, 0.6082, 0.768], ["O", 0.8382, 0.8885, 0.4102], ["Ga", 0.9873, 0.6731, 0.2925], ["O", 0.4003, 0.8842, 0.3265], ["O", 0.2006, 0.5887, 0.7151], ["O", 0.9322, 0.0533, 0.4931], ["O", 0.9874, 0.8622, 0.7818], ["O", 0.4165, 0.5114, 0.5853], ["O", 0.6916, 0.0959, 0.7064], ["O", 0.5945, 0.1256, 0.3902], ["O", 0.5041, 0.7381, 0.6545], ["O", 0.7039, 0.9487, 0.9148], ["O", 0.9324, 0.365, 0.6448], ["O", 0.2035, 0.607, 0.3748], ["O", 0.6772, 0.1292, 0.2868], ["Ga", 0.5861, 0.016, 0.3359], ["O", 0.5118, 0.348, 0.7642], ["Ge", 0.132, 0.6753, 0.8368], ["O", 0.7242, 0.2016, 0.5942], ["O", 0.4771, 0.2019, 0.5738], ["O", 0.8798, 0.1567, 0.406], ["Ga", 0.0945, 0.8575, 0.5168], ["O", 0.0636, 0.2839, 0.7498], ["Ga", 0.3439, 0.1912, 0.5361], ["Ga", 0.803, 0.5002, 0.3767], ["Ge", 0.2412, 0.0865, 0.3347], ["O", 0.1956, 0.9457, 0.614], ["Ga", 0.1068, 0.5261, 0.6571], ["Ga", 0.3612, 0.7065, 0.3371], ["O", 0.6903, 0.498, 0.5302], ["O", 0.1517, 0.544, 0.4704], ["O", 0.3703, 0.6353, 0.2792], ["Ga", 0.7843, 0.4475, 0.4913], ["O", 0.5838, 0.5832, 0.2341], ["O", 0.1648, 0.7524, 0.5343], ["O", 0.9946, 0.6656, 0.365], ["O", 0.9323, 0.4585, 0.532], ["Ge", 0.3559, 0.9677, 0.8274], ["O", 0.3209, 0.3232, 0.7116], ["O", 0.1492, 0.92, 0.3548], ["O", 0.274, 0.3834, 0.8239], ["Ge", 0.0484, 0.7905, 0.6284], ["O", 0.7827, 0.523, 0.3119], ["H", 0.6229, 0.1005, 0.257], ["H", 0.4293, 0.8677, 0.2148], ["H", 0.0801, 0.528, 0.2647], ["H", 0.972, 0.2407, 0.2419], ["H", 0.7882, 0.0174, 0.9006], ["H", 0.0139, 0.3831, 0.8571], ["H", 0.2288, 0.7786, 0.9131], ["H", 0.0173, 0.8128, 0.9014]]}, "definitions": "The barrier for holes is the channel's valence edge less the insulator's, and that for electrons is the insulator's conduction edge less the channel's. By our own rule, the glass's valence edge passes over one filled level for every 20 anions, which in oxides usually puts it 0.2 to 0.7 eV under the highest, and with nitrogen can put it further. Its conduction edge passes over up to as many empty levels that are spread over fewer than ten atoms.", "run_times": ["r²SCAN and HSE06 on the channel in our DFT code, 2 runs (3 to 12 atoms): 24 to 45 s each on 16 vCPUs (AMD EPYC, Intel Xeon).", "melt, quench and vibrations of the glass with PET-MAD, 6 runs (121 atoms): 2,580 to 3,208 s each on 4 vCPUs (AMD EPYC).", "r²SCAN relaxation of the glass in our DFT code, 6 runs (121 atoms): 182 to 1,149 s each on 16 vCPUs (AMD EPYC, Intel Xeon).", "levels of the glass in our DFT code, once with HSE06 and twice with dielectric-dependent PBE0, 6 runs (121 atoms): 630 to 1,525 s each on 16 vCPUs (AMD EPYC, Intel Xeon).", "melt and quench of the film with PET-MAD, 16 runs (155 atoms): 2,557 to 3,363 s each on 4 vCPUs (AMD EPYC).", "relaxation of the sheet on the film with PET-MAD and D3, 16 runs (191 atoms): 334 to 988 s each on 4 vCPUs (AMD EPYC).", "r²SCAN+rVV10 relaxation of the stack in our DFT code, 16 runs (191 atoms): 135 to 217 s each on 16 vCPUs (AMD EPYC, Intel Xeon)."]}